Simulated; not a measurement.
{"formula": "CdZn7Se8", "space_group": "F-43m", "property": "dielectric response", "method": {"name": "r²SCAN perturbation theory, at 0 K", "program": "dft", "known_error": "In our tests against measurements, in r²SCAN, electronic permittivities of main-group and closed-shell compounds were typically 4% too high (65 crystals), and static ones under 20 were 4% off (85, mostly measured at room temperature)."}, "notes": ["The indices and the reflectance, at normal incidence, hold well below the gap and above the vibrations, and the polarisability is by Clausius and Mossotti's relation.", "Tensors have x along a and y in the plane of a and b, and a Born tensor is that of the atom at its site's listed position, with a row for each direction of the field. An element's sites are numbered in the structure's order.", "The listed frequencies are harmonic, at Γ and transverse, with each degenerate set given once. Stability away from Γ wasn't calculated.", "The static permittivity is for a cell that keeps its shape, so it leaves out any part from a piezoelectric strain.", "The remaining notes are on the crystal's structure and ground state.", "The gap in r²SCAN is typically 20 to 30% too narrow, by our tests."], "caution": "Some of these results are doubtful; see the notes after them.", "structure": {"cell": {"a": 11.452}, "sites": [["Cd", "4a", 0, 0, 0], ["Zn", "4b", 0.5, 0.5, 0.5], ["Zn", "24g", 0.0007, 0.25, 0.25], ["Se", "16e", 0.3749, 0.3749, 0.3749], ["Se", "16e", 0.8692, 0.8692, 0.8692]], "relaxed_in": "r²SCAN", "starting_structure": "an ordered model of a disordered alloy, made by putting other elements into a structure from the Materials Project or the Crystallography Open Database and relaxing it with the learned potential PET-OMat"}, "values": {"static_permittivity": 9.64, "electronic_permittivity": 6.45, "ionic_permittivity": 3.2, "refractive_index": 2.54, "principal_refractive_indices": [2.539, 2.539, 2.539], "birefringence": 0.0, "reflectance_below_the_gap": 0.189, "electronic_polarisability_Å3_per_formula_unit": 57.8, "static_permittivity_tensor": [[9.64, 0, 0], [0, 9.64, 0], [0, 0, 9.64]], "electronic_permittivity_tensor": [[6.45, 0, 0], [0, 6.45, 0], [0, 0, 6.45]], "born_charges_e": [{"site": "Cd", "mean": 2.13}, {"site": "Zn1", "mean": 2.11}, {"site": "Zn2", "mean": 2.08, "tensor": [[2.18, 0, 0], [0, 2.03, -0.04], [0, -0.04, 2.03]]}, {"site": "Se1", "mean": -2.09, "tensor": [[-2.09, -0.01, -0.01], [-0.01, -2.09, -0.01], [-0.01, -0.01, -2.09]]}, {"site": "Se2", "mean": -2.09, "tensor": [[-2.09, 0.08, 0.08], [0.08, -2.09, 0.08], [0.08, 0.08, -2.09]]}], "infrared_active_frequencies_cm-1": [45, 67, 164, 190, 194, 198, 204, 214], "permittivity_that_each_adds": [0.02, 0.0, 0.02, 0.32, 1.08, 1.31, 0.2, 0.25], "other_optical_frequencies_cm-1": [53, 54, 71, 172, 189, 192, 196, 206, 207, 214], "highest_polar_longitudinal_frequency_cm-1": 243}, "ground_state": {"method": "r²SCAN", "program": "dft", "energy_above_hull_meV_per_atom": 12, "magnetic_order": "none"}, "notes_on_the_results": {"notes": ["The k-mesh may be coarse for the vibrations. It wasn't refined further, since a small error in their forces would change the static permittivity by under 4%.", "Of the 3.20 that the ions add to the mean permittivity, 1.31 comes from the vibration at 198 cm⁻¹ (kinetic energy 51% Se and 46% Zn), 1.08 from that at 194 cm⁻¹ (53% Se and 47% Zn) and 0.32 from that at 190 cm⁻¹ (67% Zn, 18% Cd and 16% Se). The polar vibrations' mean frequency, weighted by what each adds and taken over inverse squares, is 197 cm⁻¹. That leaves out those under 190 cm⁻¹, which together add only 0.04.", "The lowest optical vibration's kinetic energy is 42% Cd, 38% Se and 20% Zn, and the highest one's 67% Se and 33% Zn."]}, "run_times": {"this_property": ["r²SCAN DFPT Γ-point phonons, permittivity and Born charges with their ground state (16 atoms, 4×4×4 k-mesh, 4×4×4 k-mesh for the density and further k-points of its own for the field's response): 78 s on 16 vCPUs (AMD EPYC)."]}}